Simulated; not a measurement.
{"formula": "YAgP2Se6", "space_group": "P-31c", "property": "large polarons", "method": {"name": "r²SCAN+rVV10, by Fröhlich's model and Feynman's solution of it, from the band masses, the Born charges and the vibrations at Γ, with the response to a field in r²SCAN", "program": "dft", "known_error": "In our tests on six simple semiconductors and halides, the electrons' coupling lay within 20% of the value that follows from measurements in five (listed by Devreese, arXiv:cond-mat/0004497) and was half of it in CuCl (whose measured phonon we took from memory), and holes, edges of d or f bands and compounds of Pb, Bi or Po weren't tested."}, "notes": ["Spin–orbit coupling is left out. Where an edge is made of the levels of Se, other than s levels, it can change that carrier's mass severalfold, and the other values change with the mass.", "Masses are in electron masses, at the polar phonons' energy from each band edge, and α is the Fröhlich coupling. The model leaves out short-range forces, which can trap a carrier whatever its α.", "Here k is in the reciprocal vectors of the cell that is given.", "The remaining notes are on the crystal's structure and ground state.", "r²SCAN+rVV10 puts Cu's and Ag's filled d levels too high, so such a compound's gap is typically 0.6 to 1.1 eV too narrow, and can close."], "caution": "Some of these results are doubtful; see the notes after them.", "structure": {"cell": {"a": 6.601, "c": 13.504}, "sites": [["Ag", "2c", "1/3", "2/3", 0.25], ["Y", "2a", 0, 0, 0.25], ["P", "4f", "1/3", "2/3", 0.6663], ["Se", "12i", 0.0195, 0.3477, 0.6173]], "relaxed_in": "r²SCAN+rVV10", "starting_structure": "a guess, made by putting other elements into another crystal's structure, and relaxing or resizing it with learned potentials"}, "values": {"electron_frohlich_coupling": null, "electron_polaron_binding_meV": null, "electron_polaron_mass_m_e": null, "hole_frohlich_coupling": null, "hole_polaron_binding_meV": null, "hole_polaron_mass_m_e": null, "mean_longitudinal_polar_phonon_meV": null}, "ground_state": {"method": "r²SCAN+rVV10", "program": "dft", "energy_above_hull_meV_per_atom": 0, "magnetic_order": "none"}, "notes_on_the_results": {"notes": ["A polar vibration is so soft that the coupling depends on small errors in the forces. The lowest polar one lies at 16 cm⁻¹, and its kinetic energy is 47% Ag, 40% Se and 12% Y. Adding (2.5 meV)² to the square of each vibration's energy changes the coupling by more than our limit of 8%.", "ε∞ is 6.84 and ε₀ is 11.3, and 1/ε∞ − 1/ε₀, as a mean over directions, is 0.0541. The longitudinal polar modes that screen most lie between 4 and 56 meV. One mean stands for them only roughly. Of all this, only ε∞ counts as a value.", "Electrons, at a point near k = (0.64, −0.31, 0.12): the conductivity mass is 1.7, and α uses ⟨√m⟩² = 1.9, over 2 bands. Summed over the polar modes, α is 2.50, and with a mean phonon of 14 meV the length √(ħ/2mω) is 11.9 Å. The polaron is bound by 36.8 meV, and its mass is 3.1. With the band's anisotropy, the coupling is taken to add to the polaron's mass as α = 2.92 would in a round band. The bands' mixing, which is left out, would make the polaron heavier. By direction and band, the masses run from about 0.41 to 10 or more, so one mass stands for them only roughly. None of these numbers for the electrons counts as a value, since they rest on that soft vibration.", "Holes, at a point near k = (0.2, 0.2, 0.18): the conductivity mass is 1.2, and α uses ⟨√m⟩² = 1.2. Summed over the polar modes, α is 2.02, and with a mean phonon of 14 meV the length √(ħ/2mω) is 14.9 Å. The polaron is bound by 29.9 meV, and its mass is 1.7. None of these numbers for the holes counts as a value, since they rest on that soft vibration.", "The lowest vibration at Γ, at 16 cm⁻¹, is too near zero to tell whether the crystal would distort."]}, "run_times": {"this_property": ["r²SCAN+rVV10 finite-difference Γ-point phonons with their ground state (20 atoms, 32 k-points): 3.0 min on 16 vCPUs (Intel Xeon).", "r²SCAN DFPT permittivity and Born charges with their ground state (20 atoms, 32 k-points, further k-points of its own for the field's response): 30 s on 16 vCPUs (AMD EPYC).", "r²SCAN+rVV10 single point with band energies, 2 runs (20 atoms, 32 k-points): 44 s (bands at 197 k-points) and 1.9 min (bands at 393 k-points) on 16 vCPUs (Intel Xeon).", "r²SCAN+rVV10 single point with band energies, 2 runs (20 atoms, 32 k-points, bands at 1 k-point): 26 to 27 s each on 4 vCPUs (Intel Xeon).", "Together these used 1.7 vCPU-hours."]}}